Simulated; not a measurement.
{"formula": "La2YHfN4", "space_group": "P2/m", "property": "electric field gradients and quadrupole couplings", "method": {"name": "r²SCAN", "program": "dft", "known_error": "In our tests on 74 crystals, 83 quadrupole couplings of various elements lay typically 10% from the measured ones, and within 25% four times in five, though small ones can be far off."}, "notes": ["The gradients are for atoms at rest. Vzz is the tensor's principal value of largest size. A coupling is the size of eQVzz/h, for the isotope's tabulated quadrupole moment Q (Stone, IAEA, INDC(NDS)-0833, 2021). A site's number counts its element's sites in the structure's order.", "Spin–orbit coupling is left out, which can move the gradients at and beside Hf. In our tests it moved some heavy elements' by next to nothing, and Bi's in Bi₂Se₃ by over half."], "caution": "Some of these results are doubtful; see the notes after them.", "values": {"sites": {"La1": {"Vzz_1e21_V_per_m2": -13.0, "asymmetry": 0.22, "isotope": "139La", "quadrupole_coupling_size_MHz": 64.6, "highest_NQR_line_MHz": 13.8}, "La2": {"Vzz_1e21_V_per_m2": -19.0, "asymmetry": 0.32, "isotope": "139La", "quadrupole_coupling_size_MHz": 94.5, "highest_NQR_line_MHz": 20.0}, "Y": {"Vzz_1e21_V_per_m2": 4.62, "asymmetry": 0.55}, "Hf": {"Vzz_1e21_V_per_m2": 9.11, "asymmetry": 0.97, "isotope": "177Hf", "quadrupole_coupling_size_MHz": 743, "highest_NQR_line_MHz": 143}, "N1": {"Vzz_1e21_V_per_m2": 0.95, "asymmetry": 0.52, "Vzz_axis": "towards a neighbouring Hf", "isotope": "14N", "quadrupole_coupling_size_MHz": 0.469, "highest_NQR_line_MHz": 0.413}, "N2": {"Vzz_1e21_V_per_m2": -1.12, "asymmetry": 0.65, "Vzz_axis": "along its bonds to La and Y", "isotope": "14N", "quadrupole_coupling_size_MHz": 0.555, "highest_NQR_line_MHz": 0.506}}}, "structure": {"cell": {"a": 6.027, "b": 3.467, "c": 6.203, "beta": 108.76}, "sites": [["La", "1a", 0, 0, 0], ["La", "1e", 0.5, 0.5, 0], ["Y", "1f", 0, 0.5, 0.5], ["Hf", "1g", 0.5, 0, 0.5], ["N", "2m", 0.2575, 0, 0.7177], ["N", "2n", 0.2758, 0.5, 0.2872]], "relaxed_in": "r²SCAN", "starting_structure": "a calculated one from the Alexandria database"}, "ground_state": {"method": "r²SCAN", "program": "dft", "energy_above_hull_meV_per_atom": 39, "magnetic_order": "none"}, "notes_on_the_results": {"notes": ["By Löwdin's projections, N1's p orbital along the axis of Vzz holds 1.39 electrons, and the two across it 1.41 each on average; N2's p orbital along the axis of Vzz holds 1.41 electrons, and the two across it 1.39 each on average. These counts move charge from anions to cations, so they compare only between sites with like neighbours, and to about 0.03 electron. In our tests an imbalance of under 0.2 electron followed the gradient poorly.", "At La1, La2, Y and Hf, a coarser mesh of k-points may change the gradient by up to a quarter, or by 0.04 × 10²¹ V/m² where it is small.", "Where the asymmetry is near 1, Vzz's sign and axis say little."]}, "run_times": {"this_property": ["r²SCAN single point with electric field gradients, 2 runs (8 atoms): 16 s (1,458 k-points) and 22 s (3,120 k-points) on 16 vCPUs (AMD EPYC).", "r²SCAN single point (8 atoms, 686 k-points): 12 s on 16 vCPUs (AMD EPYC).", "Together these used 13 vCPU-minutes."]}}